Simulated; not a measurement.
{"material": "P2₁/m MoTe₂(001) on Pm-3m Po(110)", "family": "joints between two conductors", "design": {"substrate": "Po", "film": "MoTe2 P2_1/m", "fit": 1}, "method": "One abrupt interface between two stoichiometric slabs in vacuum, at 0 K, with the film strained to the substrate. Indices are on the axes of each space group's standard setting. Each crystal was relaxed beforehand in r²SCAN+rVV10 in VASP. The learned potential PET-MAD ranked its faces and endings, and with D3 chose the arrangement, and but for magnetic metals and some other magnets set the film's thinning and inner displacements and each slab's far face, which DFT holds as they are. r²SCAN+rVV10 in our DFT code (PAW, 480 eV, dipole correction) relaxed up to 6 Å on each side of the interface, and the same atoms of each slab alone, for up to three pairs of endings. The values are those of the pair with the highest work of separation less the cost of its two cuts, which is the potential's less what the bare slabs gain in DFT.", "check_against_measurements": {"summary": "The works were compared with published values for 30 pairs. The 6 pairs of solid elements, whose values rest on estimated surface energies, were 0.27 J/m² off (root mean square), but the 24 of a metal on a carbide, nitride or boride, mostly measured as liquid drops and then raised by 28% (the median by which the solid metals' calculated surface energies exceed their liquids' measured surface tensions), were 1.3 J/m² too high on average, and their differences hardly beat predicting none (1.15 against 1.26 J/m²). The work functions of 41 faces, nearly all of elements, were 0.31 eV off, and 0.11 eV too low on average. Works between other compounds, and the distance, are unchecked. About a fifth of the library was added after this comparison: most of its magnets, ordered alloys and semimetals, every crystal of over 24 atoms, and those with Pr, Nd or a noble gas.", "properties": {"work of separation": {"bar": "missed, with an error in a change of 1.18 J/m², against a bar of 0.45 and 1.44 for predicting no change", "least_change_taken_as_resolved": "1.45 J/m²"}, "contact potential": {"bar": "missed, with an error in a change of 0.41 eV, against a bar of 0.30 and 0.82 for predicting no change", "least_change_taken_as_resolved": "0.45 eV"}}}, "warnings": ["Nothing tests how far the two crystals would react in time, or whether this interface could be grown. Other faces, endings or oxygen contents can give very different values."], "caution": "Some of these results are doubtful; see the notes after them.", "substrate": {"formula": "Po", "space_group": "Pm-3m", "lattice_lengths_A": [3.315, 3.315, 3.315], "face": "(110)", "cells_in_the_ending": 1, "outer_planes_before_relaxing": "Po, Po at 2.3 Å", "bare_work_function_eV": 4.52}, "film": {"formula": "MoTe2", "space_group": "P2_1/m", "lattice_lengths_A": [6.331, 3.497, 14.167], "face": "(001)", "cells_in_the_ending": 1, "outer_planes_before_relaxing": "Te, Te at 0.6 Å, Mo₂ at 2.1 Å", "on_the_relaxed_bare_face": "each element's outermost atom lies at a depth of 0.0 Å for Te and 1.9 Å for Mo", "note": "The lattice lengths are the unstrained crystal's, and the bare levels the strained film's.", "bare_work_function_eV": 4.72}, "fit": "4 cells of MoTe₂(001) on 6 of Po(110), with [100] along [001], in 93.3 Å² and 78 atoms; the film is strained by +4.7% and +0.5% in the plane and −2.9% along its normal", "values": {"work_of_separation_J_per_m2": 0.36, "shortest_distance_across_A": 3.12, "contact_potential_eV": 0.2}, "standard_errors": {"work_of_separation_J_per_m2": 0.01, "contact_potential_eV": 0.01, "shortest_distance_across_A": 0.2}, "definitions": {"work_of_separation_J_per_m2": "The energy to part the interface into two relaxed slabs, with the film still strained.", "shortest_distance_across_A": "The shortest distance between an atom of the substrate and one of the film.", "contact_potential_eV": "The film's work function less the substrate's, on the bare faces that join.", "standard_errors": "Rough allowances for tied endings, a field in a slab, charge in r²SCAN's bands or a semimetal's gap on the k-mesh. They aren't statistical, and leave out the method's own error."}, "search": ["the learned potential PET-MAD, with D3's dispersion, relaxed 32 placings of 2 pairs of endings, and has a work of separation of 0.39 J/m² for this one", "MoTe₂ ends, before relaxing and in one cell of its face, in Te, Te at 0.6 Å, Mo₂ at 2.1 Å"], "other_endings": ["in the same DFT with MoTe₂ ending in another arrangement of the same planes, which ranks 0.02 J/m² behind: contact potential +0.23 eV and work of separation 0.34 J/m², with a bare work function of 4.75 eV for MoTe₂ and Te–Po nearest across (its joined cell's furthest atom, of Te, moved 0.42 Å)", "another pair of endings ties with the first, in this ranking or in the potential's alone, so its values could have come first"], "bonding": "shortest distance across 3.12 Å (Te–Po, the film's atom first); contacts within 1.17 times their covalent radii and 0.7 Å of both atoms' shortest: Te–Po 1.1 per nm² at 3.12 Å", "structure": {"cell_A": [[6.63, 0.0, 0.0], [0.0, 14.065, 0.0], [0.0, 0.0, 35.84]], "symbols": "Po Po Po Po Po Po Po Po Po Po Po Po Po Po Po Po Po Po Po Po Po Po Po Po Po Po Po Po Po Po Te Te Mo Mo Te Te Te Te Mo Mo Te Te Te Te Mo Mo Te Te Te Te Mo Mo Te Te Te Te Mo Mo Te Te Te Te Mo Mo Te Te Te Te Mo Mo Te Te Te Te Mo Mo Te Te", "substrate_atoms": 30, "positions_from_the_learned_potential_A": [[6.61, 14.05, 6.55], [6.62, 2.34, 8.7], [0.0, 0.0, 11.02], [6.49, 2.34, 13.41], [6.36, 0.17, 15.49], [6.61, 4.68, 6.55], [6.62, 7.03, 8.7], [0.0, 4.69, 11.02], [6.5, 7.02, 13.41], [6.36, 4.8, 15.52], [6.61, 9.36, 6.55], [6.62, 11.72, 8.7], [0.0, 9.38, 11.02], [6.51, 11.72, 13.36], [6.38, 9.3, 15.45], [3.3, 14.05, 6.55], [3.3, 2.34, 8.7], [3.32, 0.0, 11.02], [3.16, 2.32, 13.49], [3.03, 0.19, 15.69], [3.3, 4.68, 6.55], [3.3, 7.03, 8.7], [3.32, 4.69, 11.02], [3.18, 6.96, 13.43], [3.03, 4.92, 15.75], [3.3, 9.36, 6.55], [3.3, 11.72, 8.7], [3.32, 9.38, 11.02], [3.19, 11.67, 13.55], [3.04, 9.45, 15.68], [1.7, 6.66, 29.29], [4.99, 4.9, 28.71], [2.42, 4.9, 27.37], [0.01, 6.66, 27.2], [4.06, 6.66, 25.9], [0.71, 4.91, 25.28], [4.7, 4.92, 22.55], [1.36, 6.64, 21.88], [3.93, 6.59, 20.59], [6.35, 4.84, 20.41], [2.3, 4.89, 19.08], [5.66, 6.7, 18.55], [1.7, 10.17, 29.29], [4.99, 8.42, 28.71], [2.42, 8.41, 27.37], [0.01, 10.18, 27.2], [4.06, 10.17, 25.9], [0.71, 8.42, 25.28], [4.62, 8.4, 22.51], [1.38, 10.16, 22.02], [3.92, 10.27, 20.67], [6.36, 8.48, 20.47], [2.32, 8.46, 19.16], [5.6, 10.22, 18.58], [1.7, 13.69, 29.29], [4.99, 11.93, 28.71], [2.42, 11.93, 27.37], [0.01, 13.69, 27.2], [4.06, 13.69, 25.9], [0.71, 11.94, 25.28], [4.65, 11.94, 22.65], [1.33, 13.7, 21.95], [3.91, 13.61, 20.69], [6.37, 11.82, 20.56], [2.28, 11.93, 19.14], [5.68, 13.67, 18.71], [1.7, 3.14, 29.29], [4.99, 1.38, 28.71], [2.42, 1.38, 27.37], [0.01, 3.14, 27.2], [4.06, 3.14, 25.9], [0.71, 1.39, 25.28], [4.61, 1.42, 22.52], [1.38, 3.19, 21.96], [3.93, 3.24, 20.61], [6.37, 1.51, 20.51], [2.32, 1.38, 19.2], [5.59, 3.1, 18.49]], "relaxed_positions_A": [[6.61, 14.05, 6.55], [6.62, 2.34, 8.7], [0.0, 0.0, 11.02], [6.75, 2.32, 13.32], [6.79, 0.19, 15.52], [6.61, 4.68, 6.55], [6.62, 7.03, 8.7], [0.0, 4.69, 11.02], [6.64, 7.04, 13.31], [6.53, 4.68, 15.47], [6.61, 9.36, 6.55], [6.62, 11.72, 8.7], [0.0, 9.38, 11.02], [6.71, 11.72, 13.41], [6.71, 9.31, 15.47], [3.3, 14.05, 6.55], [3.3, 2.34, 8.7], [3.32, 0.0, 11.02], [3.41, 2.39, 13.45], [3.44, 0.21, 15.54], [3.3, 4.68, 6.55], [3.3, 7.03, 8.7], [3.32, 4.69, 11.02], [3.31, 6.97, 13.45], [2.63, 5.17, 16.33], [3.3, 9.36, 6.55], [3.3, 11.72, 8.7], [3.32, 9.38, 11.02], [3.38, 11.71, 13.45], [3.34, 9.28, 15.5], [1.34, 6.6, 29.39], [4.63, 4.84, 28.81], [2.06, 4.84, 27.47], [-0.36, 6.6, 27.29], [3.7, 6.6, 26.0], [0.35, 4.85, 25.38], [4.14, 4.85, 22.41], [0.96, 6.66, 21.96], [3.53, 6.87, 20.64], [5.95, 4.9, 20.47], [1.99, 4.84, 19.36], [5.24, 6.68, 18.57], [1.34, 10.12, 29.39], [4.63, 8.36, 28.81], [2.06, 8.36, 27.47], [-0.36, 10.12, 27.29], [3.7, 10.12, 26.0], [0.35, 8.37, 25.38], [4.26, 8.43, 22.65], [0.96, 10.12, 22.05], [3.5, 10.18, 20.71], [5.94, 8.43, 20.53], [1.88, 8.45, 19.14], [5.23, 10.18, 18.64], [1.34, 13.63, 29.39], [4.63, 11.87, 28.81], [2.06, 11.87, 27.47], [-0.36, 13.64, 27.29], [3.7, 13.63, 26.0], [0.35, 11.88, 25.38], [4.21, 11.88, 22.68], [0.96, 13.61, 22.06], [3.5, 13.58, 20.73], [5.96, 11.86, 20.61], [1.87, 11.88, 19.2], [5.23, 13.57, 18.66], [1.34, 3.08, 29.39], [4.63, 1.33, 28.81], [2.06, 1.32, 27.47], [-0.36, 3.09, 27.29], [3.7, 3.08, 26.0], [0.35, 1.33, 25.38], [4.25, 1.26, 22.67], [0.94, 3.04, 21.95], [3.52, 2.8, 20.64], [5.94, 1.25, 20.55], [1.86, 1.25, 19.16], [5.25, 3.02, 18.62]], "largest_force_eV_per_A": 0.067}, "notes_on_the_results": {"warnings": ["MoTe₂ has few states at its Fermi level, which its faces, strain or doping can therefore move, and it's calculated without spin–orbit coupling."]}, "run_times": ["structure search with the learned potential PET-MAD and D3 (78 atoms): 122 s on 16 vCPUs (AMD EPYC).", "r²SCAN+rVV10 relaxation of a slab in our DFT code, 5 runs (30 to 78 atoms): 187 to 4,174 s each on 16 vCPUs (AMD EPYC, Intel Xeon).", "r²SCAN+rVV10 single point of a slab in our DFT code, 2 runs (78 atoms): 482 to 936 s each on 60 vCPUs (AMD EPYC, Intel Xeon).", "r²SCAN+rVV10 single point of a slab in our DFT code (30 atoms): 580 s on 16 vCPUs (Intel Xeon).", "r²SCAN+rVV10 relaxation of a slab in our DFT code, 2 runs (48 atoms): 151 to 172 s each on 16 vCPUs (Intel Xeon).", "r²SCAN+rVV10 single point of a slab in our DFT code, 2 runs (48 atoms): 146 to 178 s each on 16 vCPUs (Intel Xeon)."]}